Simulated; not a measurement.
{"formula": "RbNdP4O12", "space_group": "C2/c", "property": "Bader charges", "method": {"name": "r²SCAN, with Bader's analysis of the density", "program": "our DFT code", "known_error": "In our tests on ten compounds of lanthanides with 4f in the core, our DFT code's charge on the lanthanide was 0.03 to 0.08 e higher than VASP's, and no other element's differed by more."}, "notes": ["Sites are numbered by element in the order of the structure's list, and are given only where an element's atoms differ by 0.05 e or more.", "A Bader charge is not an oxidation state: in a salt it's usually smaller, and in an alloy it also counts how the atoms share the space.", "Our own script averages the atoms' charges, and gives any maximum of the density on a bond between two like atoms of a non-metal or metalloid to those atoms.", "The remaining notes are on the crystal's structure and ground state.", "Nd is calculated as trivalent, with its 4f electrons held in the core, so their moment and levels are left out. Its PAW file is pslibrary's, regenerated with an added f projector that was set by agreement with VASP.", "The gap in r²SCAN is usually too narrow, but the 4f levels that are left out, above all Pr's and Tb's, can really lie inside a wide gap, and make the real one narrower still."], "values": {"mean_charges_e": {"Rb": 0.91, "Nd": 2.42, "P": 3.88, "O": -1.57}, "charges_of_unlike_sites_e": {"O1": -1.55, "O2": -1.61, "O3": -1.62, "O4": -1.56, "O5": -1.55, "O6": -1.54}, "mean_basin_volumes_Å3": {"Rb": 26.9, "Nd": 15.9, "P": 2.9, "O": 16.4}}, "structure": {"cell": {"a": 7.905, "b": 12.802, "c": 10.685, "beta": 110.98}, "sites": [["Rb", "4e", 0, 0.1868, 0.25], ["Nd", "4e", 0, 0.8783, 0.25], ["P", "8f", 0.0388, 0.3339, 0.9922], ["P", "8f", 0.2167, 0.477, 0.441], ["O", "8f", 0.0624, 0.2528, 0.6064], ["O", "8f", 0.0674, 0.4316, 0.9098], ["O", "8f", 0.0977, 0.3753, 0.4376], ["O", "8f", 0.1488, 0.0089, 0.4208], ["O", "8f", 0.2066, 0.3037, 0.1049], ["O", "8f", 0.2234, 0.0318, 0.6749]], "relaxed_in": "r²SCAN", "starting_structure": "a measured one from the Crystallography Open Database"}, "ground_state": {"method": "r²SCAN", "program": "our DFT code", "energy_above_hull_meV_per_atom": 0, "magnetic_order_without_4f_moments": "none"}, "run_times": {"this_property": ["Our DFT code, r²SCAN single point with Bader charges (36 atoms, 96 k-points): 34 s on 16 vCPUs (AMD EPYC)."]}}